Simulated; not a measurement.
{"material": "amorphous SiO₂/largely crystalline HfO₂ with an oxide layer of 75% Pa and 25% V", "family": "dipole layers between amorphous silica and largely crystalline hafnia", "design": {"dopant": "V", "codopant": "Pa", "share": 75}, "added_cations_1e14_per_cm2": {"Pa": 5.44, "V": 1.81}, "method": "Learned potentials made this structure. NEP89 quenched the two films, and PET-MAD relaxed them, and then, with every mass set to 25 u, melted the middle of the stack at 5000 K, held it at 3200 K for 4.5 ps, cooled it to 1400 K in 9 ps and then to 100 K, and relaxed it. r²SCAN at 500 eV (PAW, Γ point, dipole correction) then relaxed it for up to 12 steps, towards 0.12 eV/Å. Atoms tagged 0 stayed where the potentials put them, and those tagged 2 moved as one body. The undoped stacks' and crystalline oxides' values were calculated beforehand in the DFT code, with the same PAW files. A threshold shift is the vacuum step of a blank, which is the same stack with a layer of HfO₂, less this stack's.", "check_against_measurements": "This method missed its check: for six elements, differences between mean shifts were 0.32 V off, where 0.25 was allowed and predicting no change gives 0.44. That supports a large change's direction, and not its size. The other quantities are unchecked. No measured shift was compared for Pa. No measured shift was compared for V.", "limits": "There is no silicon channel, gate metal or fixed charge, and the layer was put at the interface by hand. The potentials have no explicit long-range electrostatics. PET-MAD's energies favour large dipoles more than r²SCAN's do, so it probably exaggerates differences between layers. The slab's free faces can set its gap. The melt's height is fixed by an assumed volume for each oxide, which the added thickness mostly repeats.", "note": "This is one small glass. Its step scatters from glass to glass by 0.6 to 1.2 V, depending on the layer, so only the mean of many is a prediction. A state's shares are as the DFT code divides it among the atoms, and another division would give other shares.", "zero_of_the_shifts": "The blank only adds HfO₂ to HfO₂, which should shift nothing, yet its vacuum step lies 0.26 ± 0.05 V from that of the stack with no layer, for an unknown cause. So the zero of these shifts is unsure by about that much, and those from the blank were mostly more negative than the measured ones.", "threshold_shift_of_all_cells_V": {"mean": -0.267, "standard_error": 0.06, "cells": 127, "mean_from_the_stack_with_no_layer": -0.001}, "r2SCAN": {"vacuum_step_hafnia_less_silica_eV": -1.282, "slab_gap_eV": 1.795, "highest_filled_state_shares": {"Si": 0.0, "O": 0.96, "Hf": 0.03, "Pa": 0.01, "V": 0.0}, "lowest_empty_state_shares": {"Si": 0.01, "O": 0.25, "Hf": 0.0, "Pa": 0.07, "V": 0.66}, "threshold_shift_V": -0.631, "largest_force_left_eV_per_angstrom": 0.311, "dopants": {"Pa": {"effective_coordination_number": 5.43, "oxygen_bond_angstrom": 2.169, "share_of_its_oxygens_on_Si": 0.25, "share_of_its_oxygens_on_Hf": 0.5}, "V": {"effective_coordination_number": 4.29, "oxygen_bond_angstrom": 1.746, "share_of_its_oxygens_on_Si": 0.33, "share_of_its_oxygens_on_Hf": 0.11}}, "Si_O_Si_bridges": 42, "oxygens_on_one_Si": 12, "O_O_bonds": 0}, "structure_from_the_learned_potentials": {"cell_angstrom": [10.5, 10.5, 30.0], "elements": "Si Si O O O O Si Si O Si Si Si O O Si O O O O O Si Si Si O Si Si O O Si Si O Si O O O O O Si Si O O O O O O O O O O O Si O Si O O O Si O O O Si O O O O O O O O Si Si O O O O O O O O Hf Hf O Hf Hf O O Hf O O Hf Hf O O O Hf O O O O O O O Hf O O Hf Hf Hf Hf O O Hf Hf O O O Hf Hf O O O O O O Hf O O Hf Hf O O O O Hf O O Hf O O O Hf O Hf O O O O O Pa O V O O O Pa O O O O Pa O Pa O O O O V Pa O O O Pa", "tags": "0101000101110111110101010110000011101111000110111011010110100001100110101222221122222221122112121212111111122221122122211121221212122111112211111111111111111111111111111111", "positions_angstrom": [[0.085, 1.847, 6.335], [1.429, 8.596, 9.419], [5.733, 1.923, 8.998], [1.723, 3.772, 11.426], [9.48, 2.924, 5.704], [9.494, 8.159, 6.275], [8.336, 3.964, 6.331], [1.935, 0.37, 11.412], [6.788, 7.422, 6.046], [3.191, 3.094, 11.3], [6.832, 1.787, 10.239], [6.033, 9.894, 12.421], [6.843, 3.628, 5.756], [4.376, 6.34, 11.71], [5.42, 7.27, 10.906], [3.142, 1.474, 11.442], [9.262, 5.837, 10.363], [8.37, 6.673, 16.838], [8.656, 5.58, 6.227], [8.787, 7.998, 14.658], [0.212, 9.227, 6.626], [0.319, 2.942, 11.401], [4.4, 2.756, 8.603], [4.146, 3.747, 12.393], [8.275, 7.118, 6.707], [8.079, 6.898, 9.888], [2.083, 9.93, 10.096], [4.267, 8.167, 5.264], [3.259, 9.254, 6.014], [3.869, 7.798, 8.382], [1.657, 8.867, 5.903], [5.261, 3.991, 6.017], [0.124, 6.44, 12.629], [6.073, 8.436, 11.783], [7.633, 9.109, 18.588], [4.216, 2.88, 5.392], [6.39, 0.558, 11.309], [7.608, 9.059, 15.03], [6.727, 6.87, 16.867], [3.673, 3.459, 9.821], [1.594, 2.156, 5.786], [10.28, 0.24, 6.139], [2.362, 7.375, 8.81], [4.708, 8.07, 9.704], [2.028, 9.853, 12.677], [8.092, 7.309, 8.327], [8.28, 1.605, 9.479], [0.593, 1.325, 11.422], [6.938, 3.191, 11.064], [3.715, 9.208, 7.585], [10.002, 7.04, 11.276], [5.419, 0.32, 15.836], [5.203, 6.975, 5.943], [1.583, 2.861, 13.838], [8.313, 3.641, 7.912], [8.113, 10.181, 16.076], [3.124, 9.728, 13.89], [0.012, 2.103, 7.937], [0.697, 7.841, 10.609], [4.516, 6.73, 7.383], [3.172, 1.799, 6.063], [5.078, 5.465, 5.318], [3.427, 1.845, 7.674], [8.664, 8.0, 10.99], [10.058, 3.388, 10.06], [3.462, 0.288, 5.507], [4.916, 3.97, 7.63], [5.986, 3.854, 14.022], [6.598, 6.385, 10.22], [9.313, 2.744, 8.805], [9.385, 6.749, 15.547], [0.502, 9.185, 8.245], [9.464, 0.707, 19.859], [4.298, 4.349, 22.923], [1.821, 2.594, 24.681], [4.63, 6.099, 24.735], [9.88, 2.592, 24.736], [1.822, 6.096, 24.682], [1.939, 4.625, 15.691], [9.363, 4.309, 20.302], [3.187, 9.596, 23.208], [7.07, 9.597, 24.68], [5.775, 7.845, 24.31], [0.524, 4.341, 24.311], [4.298, 0.847, 22.924], [1.77, 7.846, 22.722], [0.523, 7.842, 24.309], [9.52, 7.678, 19.633], [9.685, 1.572, 17.339], [0.526, 0.842, 24.311], [8.438, 9.595, 23.208], [8.343, 2.72, 21.139], [4.592, 4.785, 19.288], [9.55, 0.843, 22.923], [0.802, 2.503, 18.282], [7.02, 7.842, 22.722], [1.671, 0.92, 19.146], [1.821, 9.594, 24.681], [0.366, 9.375, 21.117], [7.072, 6.098, 24.682], [2.259, 3.885, 18.558], [3.052, 10.005, 21.084], [6.181, 4.476, 20.664], [7.062, 9.866, 13.71], [6.463, 8.185, 15.877], [0.834, 7.559, 20.551], [2.151, 4.324, 20.514], [3.187, 6.098, 23.208], [5.773, 0.845, 24.31], [4.629, 9.595, 24.735], [7.068, 2.594, 24.68], [4.148, 6.876, 19.307], [7.391, 0.915, 20.548], [9.881, 6.093, 24.733], [1.77, 4.345, 22.725], [3.452, 6.245, 17.363], [8.437, 2.592, 23.209], [8.438, 6.093, 23.208], [4.627, 2.598, 24.736], [7.984, 9.529, 21.171], [5.694, 10.204, 20.062], [0.452, 5.527, 20.633], [9.548, 4.341, 22.924], [5.737, 2.373, 20.664], [3.188, 2.597, 23.208], [7.02, 0.844, 22.724], [3.074, 2.617, 21.129], [5.772, 4.346, 24.312], [8.029, 2.923, 17.672], [7.018, 4.347, 22.725], [8.207, 5.876, 21.085], [1.77, 0.847, 22.723], [9.549, 7.844, 22.921], [7.572, 7.756, 20.267], [2.88, 8.538, 14.956], [3.012, 6.144, 20.992], [4.081, 1.016, 20.29], [7.436, 4.272, 19.183], [4.299, 7.847, 22.921], [9.88, 9.593, 24.735], [0.82, 0.69, 20.881], [9.348, 5.33, 14.711], [2.2, 8.003, 16.854], [5.735, 6.556, 20.664], [4.262, 1.049, 18.331], [2.047, 7.55, 19.001], [2.854, 0.567, 14.765], [0.503, 2.941, 20.464], [6.321, 1.963, 15.004], [7.315, 1.193, 18.464], [2.476, 2.189, 15.092], [6.601, 5.833, 12.885], [3.947, 5.737, 14.276], [1.646, 2.099, 16.524], [5.617, 10.055, 17.824], [8.007, 2.979, 15.737], [5.882, 2.968, 17.123], [5.978, 5.545, 16.379], [0.498, 6.911, 15.804], [4.294, 4.351, 17.067], [6.147, 7.226, 18.359], [7.838, 4.068, 12.842], [4.567, 10.013, 13.147], [3.951, 8.691, 17.852], [7.736, 2.09, 13.358], [4.042, 2.904, 15.305], [4.889, 5.24, 13.062], [1.013, 5.121, 14.104], [9.747, 3.9, 18.367], [0.722, 9.272, 17.214], [10.0, 3.62, 12.626], [9.424, 10.042, 17.98]]}, "structure_after_r2SCAN": {"cell_angstrom": [10.5, 10.5, 30.0], "elements": "Si Si O O O O Si Si O Si Si Si O O Si O O O O O Si Si Si O Si Si O O Si Si O Si O O O O O Si Si O O O O O O O O O O O Si O Si O O O Si O O O Si O O O O O O O O Si Si O O O O O O O O Hf Hf O Hf Hf O O Hf O O Hf Hf O O O Hf O O O O O O O Hf O O Hf Hf Hf Hf O O Hf Hf O O O Hf Hf O O O O O O Hf O O Hf Hf O O O O Hf O O Hf O O O Hf O Hf O O O O O Pa O V O O O Pa O O O O Pa O Pa O O O O V Pa O O O Pa", "tags": "0101000101110111110101010110000011101111000110111011010110100001100110101222221122222221122112121212111111122221122122211121221212122111112211111111111111111111111111111111", "positions_angstrom": [[0.085, 1.847, 6.335], [1.402, 8.565, 9.43], [5.733, 1.923, 8.998], [1.587, 3.726, 11.527], [9.48, 2.924, 5.704], [9.494, 8.159, 6.275], [8.336, 3.964, 6.331], [1.872, 0.392, 11.429], [6.788, 7.422, 6.046], [3.053, 3.108, 11.236], [6.845, 1.801, 10.235], [6.084, 9.998, 12.471], [6.843, 3.628, 5.756], [4.298, 6.447, 11.705], [5.401, 7.365, 10.928], [3.073, 1.499, 11.366], [9.218, 5.832, 10.328], [8.186, 6.772, 16.892], [8.656, 5.58, 6.227], [8.658, 8.016, 14.661], [0.212, 9.227, 6.626], [0.159, 2.905, 11.41], [4.4, 2.756, 8.603], [4.068, 3.749, 12.328], [8.275, 7.118, 6.707], [8.042, 6.906, 9.882], [2.024, 9.877, 10.184], [4.267, 8.167, 5.264], [3.259, 9.254, 6.014], [3.869, 7.798, 8.382], [1.657, 8.867, 5.903], [5.261, 3.991, 6.017], [0.005, 6.412, 12.653], [5.98, 8.502, 11.887], [7.423, 9.649, 18.692], [4.216, 2.88, 5.392], [6.443, 0.529, 11.243], [7.613, 9.2, 15.078], [6.57, 7.164, 16.976], [3.593, 3.482, 9.782], [1.594, 2.156, 5.786], [10.28, 0.24, 6.139], [2.362, 7.375, 8.81], [4.679, 8.135, 9.713], [2.05, 10.052, 12.811], [8.092, 7.309, 8.327], [8.297, 1.612, 9.488], [0.505, 1.299, 11.43], [6.965, 3.194, 11.088], [3.715, 9.208, 7.585], [9.944, 7.007, 11.259], [5.531, 0.502, 15.983], [5.203, 6.975, 5.943], [1.152, 3.076, 13.918], [8.313, 3.641, 7.912], [8.312, 10.173, 16.149], [3.186, 10.141, 13.978], [0.012, 2.103, 7.937], [0.67, 7.766, 10.599], [4.516, 6.73, 7.383], [3.172, 1.799, 6.063], [5.078, 5.465, 5.318], [3.427, 1.845, 7.674], [8.633, 7.999, 10.996], [10.103, 3.42, 10.005], [3.462, 0.288, 5.507], [4.916, 3.97, 7.63], [5.555, 4.362, 14.267], [6.538, 6.478, 10.196], [9.313, 2.744, 8.805], [9.224, 6.838, 15.618], [0.502, 9.185, 8.245], [9.121, 1.184, 19.912], [3.947, 4.805, 22.931], [1.47, 3.049, 24.689], [4.279, 6.554, 24.743], [9.529, 3.047, 24.743], [1.471, 6.552, 24.689], [1.432, 4.451, 15.977], [9.039, 4.725, 20.145], [2.836, 10.051, 23.216], [6.719, 10.053, 24.687], [5.424, 8.3, 24.317], [0.173, 4.797, 24.318], [3.947, 1.302, 22.932], [1.419, 8.302, 22.73], [0.172, 8.298, 24.317], [9.252, 8.115, 19.64], [9.294, 1.972, 17.312], [0.175, 1.298, 24.318], [8.087, 10.05, 23.216], [8.013, 3.234, 21.134], [4.289, 5.208, 19.387], [9.199, 1.299, 22.931], [0.465, 2.943, 18.1], [6.67, 8.298, 22.73], [0.971, 1.185, 18.911], [1.47, 10.05, 24.689], [0.055, 9.832, 21.063], [6.721, 6.553, 24.69], [2.073, 4.139, 18.567], [2.672, 10.532, 21.06], [5.965, 4.895, 20.676], [7.151, 9.923, 13.707], [6.396, 8.428, 15.928], [0.562, 7.988, 20.599], [1.814, 4.723, 20.51], [2.836, 6.554, 23.216], [5.422, 1.3, 24.318], [4.278, 10.05, 24.742], [6.717, 3.05, 24.688], [3.882, 7.282, 19.422], [7.171, 1.356, 20.552], [9.53, 6.548, 24.74], [1.419, 4.801, 22.733], [3.062, 6.588, 17.428], [8.086, 3.048, 23.217], [8.087, 6.549, 23.215], [4.276, 3.054, 24.744], [7.725, 9.969, 21.208], [5.437, 10.614, 20.18], [0.133, 5.934, 20.52], [9.197, 4.796, 22.932], [5.435, 2.866, 20.728], [2.837, 3.053, 23.216], [6.669, 1.3, 22.731], [2.674, 2.986, 21.121], [5.422, 4.802, 24.319], [7.666, 3.279, 17.492], [6.667, 4.802, 22.733], [7.876, 6.255, 21.036], [1.419, 1.303, 22.731], [9.198, 8.3, 22.928], [7.321, 8.207, 20.282], [2.871, 9.117, 15.189], [2.647, 6.57, 21.014], [3.897, 1.46, 20.404], [7.12, 4.632, 19.093], [3.948, 8.302, 22.929], [9.529, 10.048, 24.742], [0.544, 1.138, 20.83], [9.232, 5.403, 14.806], [2.082, 8.406, 16.961], [5.412, 7.009, 20.73], [3.961, 1.337, 18.446], [1.806, 8.05, 19.095], [3.116, 1.175, 14.579], [0.18, 3.364, 20.286], [5.484, 2.296, 15.022], [6.932, 1.667, 18.5], [2.1, 2.52, 15.177], [6.435, 5.69, 12.661], [3.223, 5.752, 14.003], [1.292, 1.922, 16.47], [5.436, 10.404, 17.98], [7.487, 3.177, 15.52], [5.478, 3.286, 17.106], [5.627, 5.918, 16.61], [0.369, 7.014, 15.81], [3.936, 4.707, 17.257], [6.079, 7.64, 18.468], [7.558, 4.005, 13.012], [4.651, 10.24, 13.25], [3.808, 8.973, 18.012], [6.655, 2.141, 13.348], [3.587, 3.413, 15.479], [4.561, 5.275, 13.041], [0.888, 5.327, 14.266], [9.416, 4.314, 18.188], [0.454, 9.456, 17.188], [9.581, 3.39, 12.519], [9.336, 10.422, 18.066]]}, "run_times": ["melt and quench of 2 cells with the learned potential PET-MAD, 64 runs (172 atoms): 1,989 to 6,439 s each on 4 vCPUs (AMD EPYC, Intel Xeon).", "r²SCAN relaxation, 128 runs (172 atoms): 423 to 2,079 s each on 16 vCPUs (AMD EPYC, Intel Xeon).", "HSE06 single point, 4 runs (172 atoms): 623 to 1,666 s each on 16 vCPUs (AMD EPYC, Intel Xeon)."]}